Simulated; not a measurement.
{"formula": "CaSbAsO6", "space_group": "P-31c", "property": "Seebeck coefficient against doping and temperature", "of": {"carriers": "holes"}, "method": {"name": "Boltzmann equation at a constant relaxation time, on r²SCAN's bands with spin–orbit coupling", "program": "The DFT code and BoltzTraP2 26.3.1", "known_error": "In our only tests with gaps over 1 eV in r²SCAN, on three oxides and TiCoSb, whose gaps reach 2.2 eV, it fell short of all 14 measured coefficients, typically by a third. Our checks add no k-points between the lines that a note describes, so a value can occasionally be off by several times what they show, above all where many bands cross near an edge, as in a supercell."}, "notes": ["Each mass is that of one parabolic band with as many holes and the same conductivity or Seebeck coefficient.", "The values without an axis are for grains of all orientations side by side.", "While one sign of carrier conducts, the coefficient depends on how the relaxation time changes with energy, and not on its length. The second set of values has scattering in proportion to the density of states, which in doped crystals missed measurements by more, nearly always falling short, and sometimes had the wrong sign.", "Doping only moves the Fermi level in the static crystal's bands, which is crude at 10²¹ per cm³. Phonon drag and polarons are left out, and whether the crystal can be so doped or so heated isn't calculated.", "The remaining notes are on the crystal's structure and ground state.", "The gap in r²SCAN is typically 20 to 30% too narrow, by our tests."], "caution": "Some of these results are doubtful; see the notes after them.", "values": {"net_doping_per_cm3": [1e+18, 1e+19, 1e+20, 1e+21], "seebeck_coefficient_microvolt_per_K": {"300 K": [769, 570, 373, 187], "600 K": [862, 664, 466, 271], "900 K": [905, 706, 508, 311]}, "seebeck_coefficient_with_scattering_by_density_of_states_microvolt_per_K": {"300 K": [699, 501, 304, 116], "600 K": [806, 608, 410, 218], "900 K": [875, 677, 479, 284]}, "seebeck_coefficient_by_axis_microvolt_per_K": {"a": {"300 K": [783, 585, 387, 199], "600 K": [870, 672, 474, 278], "900 K": [914, 716, 517, 320]}, "c": {"300 K": [756, 558, 361, 175], "600 K": [null, null, null, null], "900 K": [null, null, null, null]}}, "conductivity_over_relaxation_time_1e18_per_ohm_m_s": {"300 K": [0.0049, 0.049, 0.48, 4.3], "600 K": [null, null, null, null], "900 K": [null, null, null, null]}, "conductivity_over_relaxation_time_by_axis_1e18_per_ohm_m_s": {"a": {"300 K": [0.0034, 0.034, 0.33, 3.1], "600 K": [0.0022, 0.022, 0.22, 2.1], "900 K": [0.0017, 0.017, 0.17, 1.7]}, "c": {"300 K": [0.0079, 0.079, 0.78, 6.7], "600 K": [null, null, null, null], "900 K": [null, null, null, null]}}, "fermi_level_below_the_valence_band_top_eV": {"300 K": [-0.17, -0.11, -0.05, 0.02], "600 K": [-0.41, -0.29, -0.17, -0.05], "900 K": [-0.67, -0.49, -0.31, -0.13]}, "conductivity_mass_in_electron_masses": {"300 K": [5.8, 5.8, 5.8, 6.6], "600 K": [null, null, null, null], "900 K": [null, null, null, null]}, "seebeck_mass_in_electron_masses": {"300 K": [8.4, 8.4, 8.4, 8.6], "600 K": [8.7, 8.7, 8.7, 8.7], "900 K": [8.1, 8.1, 8.0, 8.0]}, "highest_power_factor_over_relaxation_time_1e10_W_per_m_K2_s": {"300 K": 15, "600 K": null, "900 K": null}, "doping_at_that_power_factor_per_cm3": {"300 K": 1e+21, "600 K": null, "900 K": null}, "seebeck_coefficient_at_that_power_factor_microvolt_per_K": {"300 K": 187, "600 K": null, "900 K": null}, "gap_of_these_bands_eV": 3.93}, "structure": {"cell": {"a": 5.058, "c": 10.092}, "sites": [["Ca", "2b", 0, 0, 0], ["Sb", "2c", "1/3", "2/3", 0.25], ["As", "2d", "2/3", "1/3", 0.25], ["O", "12i", 0.021, 0.3829, 0.6453]], "relaxed_in": "r²SCAN", "starting_structure": "a calculated one from the Alexandria database"}, "ground_state": {"method": "r²SCAN", "program": "dft", "energy_above_hull_meV_per_atom": 15, "magnetic_order": "none"}, "notes_on_the_results": {"notes": ["The holes are so heavy that they may hop rather than move in bands, which the calculation assumes.", "The bands have a gap of 3.93 eV, against a gap of 3.92 eV without spin–orbit coupling.", "Within 0.3 eV of their top, the valence bands have maxima at H (2 valleys), at a point near k = (0.17, 0.15, 0.22) (6 valleys, 0.10 eV lower), at a point near k = (0.26, −0.13, 0.14) (6 valleys, 0.19 eV lower), at a point near k = (0.58, −0.17, 0.03) (2 valleys, 0.23 eV lower) and further off at other points. Here k is in the reciprocal axes of the conventional cell. Valleys with a barrier of under 15 meV between them count as one. Where two bands cross, the interpolation can make the crossing look like a valley.", "The sums count the calculated bands' states within 1.2 eV of the band edges, with BoltzTraP2's limit on the Fermi function's argument (fd._FD_XMAX) set to 60. For the second set, our script finds the mean squared velocity at each energy in bins of 0.005 meV, on up to eight randomly shifted k-meshes.", "BoltzTraP2 interpolated the bands from 232 k-points that symmetry leaves distinct, and misses further points near the edges by about 2 meV. The crystal's lattice planes lie up to 10.1 Å apart, so each k-point near a band edge was put on a line of 16 across the zone, at right angles to those planes. As a check, the sums were repeated with lines of half as many, and with a Fourier series that is smoother from one line to the next, each time with other random shifts. That changes the given tables of Seebeck coefficients and conductivities by 5% or less, with a coefficient's size taken as at least 86 μV/K and at most 500. Any that it changes by over 5%, or doesn't give, is null, as is an axis's coefficient wherever its conductivity is. So is any mass or power factor that rests on one, or itself changes by over 10%, or whose best doping isn't settled.", "The highest power factor is sought among the dopings of 10¹⁷ to 10²¹ per cm³ that give the coefficient the carriers' own sign, and leave the Fermi level within 0.5 eV of the gap. At 300 K it is still rising at one of those limits."]}, "run_times": {"this_property": ["r²SCAN+SOC single point with band energies, 3 runs (18 atoms, 48 k-points): from 13 s (bands at 6 k-points) to 32 s (bands at 67 k-points) on 16 vCPUs (Intel Xeon), summing to 66 s.", "r²SCAN+SOC single point with band energies (18 atoms, 48 k-points, bands at 170 k-points): 2.6 min on 16 vCPUs (Intel Xeon).", "BoltzTraP2, band interpolation and Boltzmann transport, 3 runs (18 atoms, 16 bands): from 21 s to 29 s (both of those: 232 irreducible k-points) on 4 vCPUs (AMD EPYC), summing to 73 s.", "BoltzTraP2, band interpolation and search for valleys (18 atoms, 16 bands, 68 irreducible k-points): 3 s on 4 vCPUs (AMD EPYC).", "Together these used 64 vCPU-minutes."]}}